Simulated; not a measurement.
{"formula": "RhPd4In5", "space_group": "P4/mmm", "property": "orbital make-up of the electronic states", "method": {"name": "r²SCAN, with Löwdin's projections of the states", "program": "our DFT code", "known_error": "In our tests on 61 crystals, our DFT code and VASP agreed within 0.05 eV on a centre and 1 point on a share nine times in ten, but another choice of orbitals often changes a share by 10 to 60% of itself, and typically moves a centre by 0.1 eV, or by 0.3 for an early metal's d and 0.7 for a metal's p."}, "notes": ["Our DFT code projects the states on free atoms' orbitals, made orthogonal by Löwdin's method, and our own script averages over energy, so counts and shares are approximate.", "A shell's centre is the mean energy of the middle 80% of its filled states, over all its element's atoms, and its marks are the means around their 10% and 90% points. Its count includes its share of the bonds, so a formally empty shell has one too.", "Energies are from the Fermi level, and states are counted down to −12 eV, or −17 for In 5s and In 5p. A shell may have gaps between its marks, so its centre is a mean and needn't be a level. Weight in a distant band can pull a mark far out, and the centre too.", "Densities of states are of both spins, and are converged to about 5%, except beside narrow peaks and in dips. Those at the Fermi level are averaged over about 0.1 eV, so beside a steep edge they take in its tail.", "The rest of the states lies in shells that aren't named, such as most elements' outer s, or in no orbital, as between the atoms. Most metals' empty p shells aren't projected on, so their neighbours' counts and shares take in part of that weight.", "These states are calculated without spin–orbit coupling, which would split In 5p."], "caution": "The crystal's structure or ground state is in some doubt; see the notes after the results.", "structure": {"cell": {"a": 3.225, "c": 16.567}, "sites": [["Rh", "1a", 0, 0, 0], ["Pd", "2g", 0, 0, 0.1972], ["Pd", "2g", 0, 0, 0.3997], ["In", "1d", 0.5, 0.5, 0.5], ["In", "2h", 0.5, 0.5, 0.0972], ["In", "2h", 0.5, 0.5, 0.2986]], "relaxed_in": "r²SCAN", "starting_structure": "a calculated one from the Alexandria database"}, "values": {"filled_shells": {"Rh 4d": {"electrons_per_atom": 8.5, "centre_eV": -2.47, "lower_mark_eV": -4.4, "upper_mark_eV": -1.2}, "Pd 4d": {"electrons_per_atom": 9.4, "centre_eV": -3.38, "lower_mark_eV": -5.0, "upper_mark_eV": -2.0}, "In 5s": {"electrons_per_atom": 1.0, "centre_eV": -6.9, "lower_mark_eV": -9.1, "upper_mark_eV": -2.9}, "In 5p": {"electrons_per_atom": 2.1, "centre_eV": -3.99, "lower_mark_eV": -7.8, "upper_mark_eV": -0.7}}, "states_at_the_fermi_level_per_eV_per_atom": 0.39, "mean_states_per_eV_per_atom_in_ranges_from_the_fermi_level": {"−1.5 to 0 eV": 0.41, "−0.3 to 0 eV": 0.37, "0 to 0.3 eV": 0.37, "0 to 1.5 eV": 0.28}, "shares_at_the_fermi_level_percent": {"In 5p": 39, "Pd 4d": 22, "Rh 4d": 22, "In 5s": 9, "the rest": 8}, "states_at_the_fermi_level_per_eV_per_atom_of_its_element": {"Rh 4d": 0.85, "Pd 4d": 0.21, "In 5s": 0.069, "In 5p": 0.31}}, "ground_state": {"method": "r²SCAN", "program": "our DFT code", "energy_above_hull_meV_per_atom": 13, "magnetic_order": "ferromagnetic", "kind_of_order_is_decided_in_this_method": false}, "notes_on_the_results": {"notes": ["Within 1.5 eV of the Fermi level the density of states, per eV and atom and averaged over about 0.1 eV, is highest (0.54) at −1.10 eV. Within 1.5 eV of the Fermi level it is lowest (0.20) at +1.25 eV.", "The remaining notes are on the crystal's structure and ground state.", "The magnetic order is undecided, since the lowest states are too close to rank with confidence. DFT often gives a metal weak moments that the real one lacks, so this one's may not be real."]}, "run_times": {"this_property": ["Our DFT code, r²SCAN single point with density of states (10 atoms, 363 k-points, 1,600-point k-mesh for the density of states, spin-polarised): 45 s on 16 vCPUs (AMD EPYC)."]}}